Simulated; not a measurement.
{"formula": "Mg2Ir3Zn3", "space_group": "Amm2", "property": "optical response and colour of a metal", "method": {"name": "r²SCAN", "program": "dft", "known_error": "In our tests on 21 metals, its reflectance near 633 nm missed the measured one by 4 percentage points in the median, but by 19 to 28 in copper, TiN and AuAl₂, and in an earlier test by 38 in VN."}, "notes": ["The spectrum is that of independent particles, without local fields or spin–orbit coupling. The free electrons' damping isn't calculated, but taken as 0.1 eV. The transitions between bands are smeared by 0.1 eV, and their lifetimes, which would smooth peaks and dips, are left out.", "A reflectance is a flat surface's at normal incidence, and the colour is that of its mirror reflection in daylight. They and ε are means over polarisations. The film is free-standing and has that mean ε, and the sunlight is AM1.5G. The sphere is far smaller than the wavelength, and a value for a range is a mean over photon energy.", "The lowest plasmon is taken as the first energy at which ε₁ rises through zero with an ε₂ under 2, or under 5 if that zero is sharp. The strongest peak of energy loss can lie far higher. Over 8 eV ε₁ often grazes zero, so the plasmon can be many eV wide, and another zero could have counted. Its energy hasn't been tested against measurement."], "structure": {"cell": {"a": 2.867, "b": 11.842, "c": 7.002}, "sites": [["Mg", "4d", 0, 0.1241, 0], ["Ir", "2b", 0.5, 0, 0.2574], ["Ir", "4e", 0.5, 0.1833, 0.6826], ["Zn", "2a", 0, 0, 0.6211], ["Zn", "4d", 0, 0.1684, 0.3715]], "relaxed_in": "r²SCAN", "starting_structure": "a calculated one from the Alexandria database"}, "values": {"unscreened_plasma_energy_of_free_electrons_eV": 3.84, "least_unscreened_plasma_energy_over_polarisations_eV": 3.17, "polarisation_of_plasmon_and_onset": "along b", "lowest_plasmon_eV": 15.27, "interband_onset_eV": null, "reflectance_percent": {"450 nm": 48, "550 nm": 52, "633 nm": 54, "650 nm": 55}, "permittivity_at_633_nm": {"ε1": -5.2, "ε2": 15}, "interband_ε2": {"0.5 eV": 52, "0.75 eV": 59, "1 eV": 44, "1.25 eV": 32, "1.5 eV": 24, "2 eV": 14, "3 eV": 7.5, "5 eV": 9.6}, "plasmonic_quality_−ε1/ε2_at_633_nm": 0.36, "colour_CIELAB": {"L*": 77, "a*": 1, "b*": 4, "C*": 4}, "sunlight_absorbed_by_an_opaque_piece_percent": 41, "daylight_through_a_10_nm_film_percent": 33, "width_of_hyperbolic_range_eV": 0.0, "absorption_of_a_small_sphere_in_water_um2_per_um3": {"400 to 700 nm": 21, "700 to 1350 nm": 5.7}, "mean_interband_ε2_from_800_to_2500_nm": 42}, "ground_state": {"method": "r²SCAN", "program": "dft", "energy_above_hull_meV_per_atom": 52, "magnetic_order": "none"}, "notes_on_the_results": {"notes": ["The free electrons' plasma energy is 3.84 eV (3.9 along a, 4.3 along b and 3.2 along c). The plasmon is given for light polarised along b, where the crystal conducts best. That polarisation's ε₁ first rises through zero at 3.70 eV, but with an ε₂ of 5.5 that is too damped to count as a plasmon. The lowest zero that is sharp, or has little loss, is the plasmon at 15.27 eV.", "Up to 8 eV, the mean ε₂ of the transitions between bands has a local peak of 9.9 at 4.8 eV. For light polarised along b, the ε₂ of the transitions between bands is already over 1 at 0.3 eV, the lowest energy that is looked at, so no onset is given. A clear window, in which it stays under 1 just above the plasmon, is looked for only where the plasmon lies under 5 eV.", "At 633 nm, by axis, ε is 1.5 + 8.2i along a, −10 + 16i along b and −6.9 + 20i along c. Depending on the polarisation, it reflects 36% along a, 65% along b and 61% along c, a contrast of 30 points by the unrounded values.", "Between 0.5 and 5 eV, a small sphere of it in water absorbs with its most prominent peak at 3.46 eV, where its cross-section for each volume is 40 μm² per μm³ and ε is −1.2 + 5.8i for the polarisation that absorbs most. By 5 eV that cross-section has risen further, to 48. The sphere's plasmon needs ε₁ near −3.5 and a small ε₂.", "From 1.87 eV to 3.73 eV, ε₁ is negative for one polarisation and positive for another, and that is the widest of several such stretches. But to count as hyperbolic it has to be larger in size than ε₂ in both, and no such range is 0.05 eV wide. Within that stretch it comes nearest at 2.86 eV, where ε is 4.4 + 6.8i along a, −5.1 + 8.1i along b and −4.6 + 9.8i along c."]}, "run_times": {"this_property": ["r²SCAN single point with independent-particle optics (8 atoms, 528 k-points, 264-point k-mesh for the optics, 108 bands, k·p interpolation between the k-points): 92 s on 4 vCPUs (AMD EPYC)."]}}